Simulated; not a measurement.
{"material": "amorphous In₃₉Ga₃₀Zn₁₉Sn₁₂ oxide", "nominal_atomic_percent": {"Ga": 12.17, "In": 15.82, "O": 59.43, "Sn": 4.87, "Zn": 7.71}, "how_its_cells_were_made": "The learned potential PET-MAD-S 1.6 cooled 6 melts of about 100 atoms (starting temperature 3100 to 3600 K) at 69 to 80 K/ps, with its pressure corrected to DFT's, to 45% of their starting temperature, and then to 300 K in a few ps. VASP, in r²SCAN+rVV10 without spin, then relaxed each glass's atoms and volume at 0 K. Springs kept the hot anions from pairing. So fast a quench leaves more disorder than a real glass has, and the composition may really crystallise or unmix.", "cell": "Number 5 of 6. One cell's values scatter about the glass's.", "atoms_in_the_cell": {"Ga": 12, "In": 16, "O": 60, "Sn": 5, "Zn": 8}, "structure": {"method": "A learned potential's quench, last relaxed in r²SCAN+rVV10 by our DFT code.", "cubic_cell_side_angstrom": 10.909, "positions_angstrom": {"Ga": [[8.03, 5.76, 0.59], [8.85, 10.31, 4.2], [5.79, 0.51, 9.36], [9.09, 4.89, 6.64], [6.54, 4.45, 5.7], [5.76, 9.87, 4.55], [1.38, 8.82, 0.16], [0.73, 10.83, 2.5], [5.93, 1.28, 6.3], [5.89, 4.25, 2.55], [4.56, 9.03, 10.63], [7.51, 8.95, 6.93]], "In": [[6.71, 0.47, 1.33], [10.82, 2.27, 8.13], [2.47, 5.77, 8.58], [1.88, 3.2, 2.27], [10.51, 7.59, 8.42], [2.98, 0.69, 5.05], [7.35, 3.14, 9.24], [0.6, 5.43, 0.17], [8.21, 8.65, 10.27], [10.06, 7.99, 2.0], [0.99, 5.53, 5.57], [2.65, 8.27, 3.54], [0.06, 2.37, 4.78], [6.08, 6.07, 8.52], [3.73, 3.85, 5.52], [4.47, 7.12, 5.96]], "O": [[5.42, 9.66, 1.28], [0.36, 5.71, 9.01], [4.32, 2.2, 6.65], [6.87, 5.84, 2.08], [2.26, 4.57, 6.88], [4.66, 4.42, 1.24], [9.25, 2.2, 9.68], [0.39, 4.32, 4.05], [9.89, 7.03, 3.88], [3.08, 2.11, 0.94], [1.25, 8.19, 1.95], [7.66, 6.63, 9.91], [1.62, 2.02, 9.11], [6.5, 7.42, 6.86], [8.08, 5.28, 5.08], [2.55, 6.73, 4.97], [5.57, 4.22, 9.41], [8.92, 3.5, 2.83], [7.52, 10.6, 10.28], [6.52, 10.32, 6.25], [6.13, 1.86, 10.75], [9.77, 5.98, 1.28], [7.98, 8.21, 1.38], [0.45, 1.7, 2.81], [4.1, 1.32, 9.46], [5.32, 4.65, 4.24], [8.65, 1.12, 1.75], [5.09, 7.25, 0.01], [7.19, 10.81, 3.47], [6.97, 2.64, 5.46], [3.01, 4.63, 10.19], [10.19, 0.31, 7.84], [0.94, 10.62, 0.69], [2.86, 10.57, 7.08], [2.11, 7.04, 10.58], [6.82, 1.37, 8.05], [8.03, 4.0, 0.18], [7.61, 4.59, 7.64], [4.99, 0.64, 4.66], [6.28, 2.46, 2.52], [2.06, 10.29, 3.68], [2.86, 9.56, 10.15], [10.46, 8.34, 10.48], [10.22, 3.47, 6.56], [3.86, 7.25, 8.02], [5.35, 9.63, 9.06], [10.2, 6.35, 6.6], [10.17, 9.79, 3.08], [8.72, 8.77, 8.27], [4.11, 7.23, 2.4], [1.95, 5.26, 1.83], [2.7, 2.71, 4.17], [9.23, 1.12, 4.77], [4.21, 8.88, 4.92], [1.2, 1.32, 6.11], [5.1, 5.18, 6.67], [6.51, 8.18, 3.87], [8.71, 8.93, 5.44], [0.29, 3.43, 0.66], [0.69, 8.56, 6.91]], "Sn": [[3.51, 6.04, 0.82], [9.41, 2.71, 0.89], [7.82, 2.03, 3.67], [6.04, 7.76, 1.98], [4.34, 3.05, 10.59]], "Zn": [[10.48, 8.06, 5.45], [2.13, 0.9, 10.62], [2.98, 1.51, 7.87], [0.86, 10.48, 7.04], [3.56, 9.21, 8.14], [9.75, 5.16, 3.25], [8.72, 0.36, 8.94], [7.96, 7.14, 4.56]]}}, "density": {"method": "The volume that VASP's r²SCAN+rVV10 gave after the learned potential's quench.", "known_error": "It was 4% from the measured density (root mean square) in 45 oxide glasses and dense films.", "g_per_cm3": 6.08}, "thermal_conductivity": {"method": "Calculated by the harmonic theory of Allen and Feldman, in r²SCAN+rVV10 without spin, by our plane-wave PAW DFT code. That relaxed the cell's atoms again at its volume, to 0.003 eV/Å, and found its force constants by perturbation theory, at 500 eV and Γ. They were interpolated to 4×4×4 wavevectors, with the long-ranged forces of the Born charges. A mode's diffusivity sums its couplings to the others by the heat flux, and we gave that sum's delta function a Gaussian's standard deviation of 1 meV, which is four spacings of the lower half of the modes. The modes have Bose–Einstein statistics, and the structure is frozen at every temperature. Anharmonicity, the long free paths of sound waves, any electrons' heat and a film's interfaces are left out.", "known_error": "It usually reads low, and it failed its check on films. For about 55 bulk oxide glasses at room temperature, it gave a median 0.8 of the measured value, and 0.65 to 1.1 for eight in ten. About a quarter of those were measured as diffusivities, which we multiplied by our own heat capacities. For 19 oxide and nitride films the median was 0.8 too, but that range was 0.5 to 1.6, and it predicted the changes between one laboratory's films no better than assuming none. In–Zn and In–Ga–Zn oxides read 0.45 to 0.75, and no oxide of Hf or Zr could be checked. Other temperatures are nearly unchecked, and the cold values can be much lower still, as Si₃N₄'s was at 100 K.", "at_300_k_w_per_m_k": 0.712, "along_x_y_and_z_at_300_k_w_per_m_k": [0.702, 0.749, 0.685], "by_temperature_w_per_m_k": {"100 K": 0.416, "150 K": 0.536, "200 K": 0.617, "250 K": 0.673, "300 K": 0.712, "400 K": 0.76, "500 K": 0.786, "600 K": 0.801}}, "dielectric_response": {"method": "Perturbation theory in r²SCAN+rVV10 by our DFT code, on a shifted 2×2×2 mesh, with the ions' part from the harmonic modes at Γ. One soft mode can dominate that part in a cell.", "known_error": "These weren't themselves checked against measurements. In 356 oxide cells both constants were a median 2% above those of a method in VASP, whose static constant erred by about 25% against measured oxides. That one was 1.6 to 1.8 times too high for five of nine films with much La or Zr, and only 0.4 to 0.6 of the four highest measured constants, those of Nb₂O₅, SrTa₂O₆, LaLuO₃ and a bismuth borate.", "electronic_dielectric_constant": 4.16, "static_dielectric_constant": 13.5, "mean_born_charges_e": {"Ga": 2.93, "In": 3.23, "O": -2.06, "Sn": 3.95, "Zn": 2.1}}, "run_times": ["r²SCAN+rVV10 relaxation, perturbation theory with a field and Allen–Feldman sums in our DFT code (101 atoms): 581 s on 16 vCPUs (AMD EPYC)."]}